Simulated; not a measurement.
{"formula": "AgCu2PS4", "space_group": "Pmn2_1", "property": "point defect", "of": {"defect": "interstitial Ag"}, "method": {"name": "r²SCAN supercell at one k-point, searched from several starting structures in PBEsol, corrected for its size, and set against HSE06's band edges", "program": "VASP 6.6.1, with our DFT code for the band edges and the permittivity, and pydefect 0.10.1 for the correction", "known_error": "This sort of defect wasn't checked systematically, but donors' levels deeper than 0.1 eV were 0.4 eV from measured ones on average, and anion vacancies' 0.6 eV; formation energies were 0.5 eV off for Schottky and Frenkel pairs, nearly all in halides, and a like calculation of neutral oxygen vacancies was 0.8 eV off."}, "notes": ["Charges from +3 to −1 were calculated, in a supercell of 64 atoms whose images lie 11.6 Å apart. There, at one mean-value k-point, away from Γ, VASP relaxed eleven defect structures with PBEsol, and then, with r²SCAN, the best at each charge that the defect held. A relaxation stops, often at its first step in the second functional, once it is predicted to gain under 4 meV more in the first or 8 meV in the second, and that gain is counted. One that runs out of steps may have up to 50 meV left. The size correction (after Kumagai and Oba) uses a static permittivity of 9.3 to 9.8 by axis.", "Each charge's spin was chosen in PBEsol, at a k-point that splits degenerate levels, so a higher one may be the true one. Only its likeliest places were calculated, so a lower one may have been missed. Only the nearest neighbours are listed, so longer bonds may be left out. HSE06 often makes so wide a gap too narrow, by a few tenths of an eV or, in the widest, by over 2 eV, so levels may lie further from one edge or both than is given, and one just inside the true gap may be missed. The edges' error also passes into the formation energies of charged states, and of those with a shallow or localised carrier.", "The remaining notes are on the crystal's structure and ground state.", "r²SCAN puts Cu's and Ag's filled d levels too high, so such a compound's gap is typically 0.6 to 1.1 eV too narrow, and can close."], "caution": "Some of these results are doubtful; see the notes after them.", "values": {"host_band_gap_eV": 2.42, "stable_charges": [1, -1], "transition_levels": [{"charges": "+1/-1", "above_valence_band_eV": 1.81, "below_conduction_band_eV": 0.61}], "formation_energy_with_fermi_level_at_valence_band_top_eV": {"+1": 0.56, "0": 2.6, "-1": 4.2}, "formation_energy_with_fermi_level_in_mid_gap_eV": 1.78, "growth_for_these_energies": {"favours_the_defect": "most", "chemical_potentials_from_elements_at_0_K_eV": {"Ag": 0.0}, "in_equilibrium_with": ["elemental Ag"]}, "opposite_growth": {"chemical_potentials_from_elements_at_0_K_eV": {"Ag": -0.43}, "in_equilibrium_with": ["solid Cu₂PS₄ from Alexandria"], "adds_to_formation_energy_eV": 0.43}, "capture_of_a_carrier": {"charge_before": -1, "captures": "hole", "zero_phonon_line_eV": 1.6, "relaxation_energy_eV": 0.43, "mean_phonon_energy_meV": 16, "huang_rhys_factor": null, "classical_barrier_to_nonradiative_capture_eV": null, "emission_peak_if_radiative_eV": 1.17, "emission_width_at_300_K_eV": 0.35}}, "structure": {"cell": {"a": 7.634, "b": 6.267, "c": 6.176}, "sites": [["Ag", "2a", 0, 0.1481, 0], ["Cu", "4b", 0.2486, 0.3189, 0.501], ["P", "2a", 0, 0.813, 0.5087], ["S", "2a", 0, 0.1344, 0.5936], ["S", "2a", 0, 0.7789, 0.1741], ["S", "4b", 0.2204, 0.6624, 0.6334]], "relaxed_in": "r²SCAN", "starting_structure": "a calculated one from the Materials Project"}, "ground_state": {"method": "r²SCAN", "program": "our DFT code", "energy_above_hull_meV_per_atom": 0, "magnetic_order": "none"}, "notes_on_the_results": {"notes": ["Aligned by the mean electrostatic potential, HSE06's valence-band top lies 0.68 eV below r²SCAN's, and its conduction-band bottom 0.20 eV above r²SCAN's, whose gap is 1.53 eV with the supercell's settings. Unless it is said below, a deep level stays put while those edges move, so its depth changes by that edge's shift.", "The level (+1/−1) takes more than one electron at once (negative U), and there the charge 0 lies 0.22 eV higher.", "At a charge of +1, it has 3 Cu at 2.62 to 2.92 Å, 6 S at 2.66 to 2.97 Å and 1 Ag at 2.68 Å, and one Ag atom has moved 0.9 Å away from it. At a charge of −1, it has 3 S at 2.44 to 2.76 Å, 2 Cu at 2.64 to 2.67 Å, 1 P at 2.67 Å and 2 Ag at 2.79 to 2.85 Å, and one S atom has moved 1.2 Å off its site.", "At a charge of −1 the defect can capture a hole from the valence-band top, which frees 1.60 eV. The atoms then move, by 11.7 amu^½ Å in mass-weighted distance, and give 0.43 eV to phonons, so the emission peaks at 1.17 eV. Of that relaxation, 0.04 eV is the correction for the cell's size, mostly for the ions' polarisation beyond it. The motion and its forces are only those within the cell. By the forces that set off that motion, the phonons' mean energy is 16 meV. That makes the band 0.19 eV wide at half its height in the cold, and 0.35 eV at 300 K. The classical barrier to capture and the Huang–Rhys factor are too sensitive to the small forces that were left on the initial structure to be given. Any error in HSE06's gap passes into these energies. This capture is at the level (0/−1), 1.60 eV above the valence-band top and 0.82 eV below the conduction-band bottom. That isn't among the levels above, since the state at a charge of 0 misses being stable by 0.22 eV where it comes nearest. In that state, with one unpaired electron and 56% of the atoms' spin on one S and one P, it has 5 S at 2.58 to 3.02 Å, 2 Cu at 2.62 to 2.69 Å, 2 Ag at 2.70 to 3.05 Å and 2 P at 2.79 to 3.00 Å, and one Ag atom has moved 0.9 Å off its site. Stiff modes rule the phonons' mean energy, and far softer ones the atoms' motion, so a Huang–Rhys factor made from that energy couldn't be trusted. In our tests in GaN, this method's emission peaks were 0.15 to 0.9 eV too low.", "Where Ag has a partly filled d or f shell, its levels are less sure, since r²SCAN misplaces such a shell. At a charge of −1, besides the usual starting structures, one of the structures began with this Ag in the void that it takes at a charge of +1, and one in another void that was used for the positive charges. No such starting structure gave a lower state that holds its charge.", "These further numbers aren't settled. At a charge of 0 the search for a trapped electron found one that is bound by 0.60 eV, but only 20% of it lies on its leading atom. The distortion that traps the electron costs 0.70 eV, so that its light would peak at 1.12 eV."]}, "run_times": {"this_property": ["Our DFT code, r²SCAN single point (16 atoms, 36 k-points): 14 s on 4 vCPUs (AMD EPYC).", "Our DFT code, HSE06 single point with band energies (16 atoms, 36 k-points, bands at 4 k-points): 96 s on 16 vCPUs (AMD EPYC).", "Our DFT code, r²SCAN single point with band energies (16 atoms, 64 k-points, bands at 4 k-points): 18 s on 4 vCPUs (AMD EPYC).", "Our DFT code, r²SCAN DFPT Γ-point phonons, permittivity and Born charges with their ground state (16 atoms, 54 k-points, 54-point k-mesh for the density and further k-points of its own for the field's response): 81 s on 16 vCPUs (AMD EPYC).", "pydefect, finite-size charge corrections, 20 runs: 2 to 3 s each on 4 vCPUs, summing to 45 s.", "Its runs, timed or not, include those on the perfect crystal, and any on an element, but not those behind its hull of competing phases."]}}